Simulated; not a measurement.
{"formula": "Ta2VB6", "space_group": "P6/mmm", "property": "optical response and colour of a metal", "method": {"name": "r²SCAN", "program": "dft", "known_error": "In our tests on 21 metals, its reflectance near 633 nm missed the measured one by 4 percentage points in the median, but by 19 to 28 in copper, TiN and AuAl₂, and in an earlier test by 38 in VN."}, "notes": ["The spectrum is that of independent particles, without local fields or spin–orbit coupling. The free electrons' damping isn't calculated, but taken as 0.1 eV. The transitions between bands are smeared by 0.1 eV, and their lifetimes, which would smooth peaks and dips, are left out.", "A reflectance is a flat surface's at normal incidence, and the colour is that of its mirror reflection in daylight. They and ε are means over polarisations. The film is free-standing and has that mean ε, and the sunlight is AM1.5G. The sphere is far smaller than the wavelength, and a value for a range is a mean over photon energy.", "These are the figures of the magnetic order that is given, and can change much with that order. The plasma energy and colour can be far off if the moments are false.", "The lowest plasmon is taken as the first energy at which ε₁ rises through zero with an ε₂ under 2, or under 5 if that zero is sharp. The strongest peak of energy loss can lie far higher. Over 8 eV ε₁ often grazes zero, so the plasmon can be many eV wide, and another zero could have counted. Its energy hasn't been tested against measurement."], "caution": "The crystal's structure or ground state is in some doubt; see the notes after the results.", "values": {"unscreened_plasma_energy_of_free_electrons_eV": 5.98, "least_unscreened_plasma_energy_over_polarisations_eV": 5.38, "polarisation_of_plasmon_and_onset": "across c", "lowest_plasmon_eV": 23.34, "interband_onset_eV": null, "reflectance_percent": {"450 nm": 55, "550 nm": 66, "633 nm": 72, "650 nm": 73}, "permittivity_at_633_nm": {"ε1": -16, "ε2": 17}, "interband_ε2": {"0.5 eV": 181, "0.75 eV": 71, "1 eV": 44, "1.25 eV": 31, "1.5 eV": 24, "2 eV": 16, "3 eV": 8.9, "5 eV": 9.2}, "plasmonic_quality_−ε1/ε2_at_633_nm": 0.91, "colour_CIELAB": {"L*": 85, "a*": 0, "b*": 10, "C*": 10}, "sunlight_absorbed_by_an_opaque_piece_percent": 27, "daylight_through_a_10_nm_film_percent": 27, "width_of_hyperbolic_range_eV": 0.0, "absorption_of_a_small_sphere_in_water_um2_per_um3": {"400 to 700 nm": 20, "700 to 1350 nm": 2.8}, "mean_interband_ε2_from_800_to_2500_nm": 58}, "structure": {"cell": {"a": 3.06, "c": 9.638}, "sites": [["Ta", "2e", 0, 0, 0.3274], ["V", "1a", 0, 0, 0], ["B", "2d", "1/3", "2/3", 0.5], ["B", "4h", "1/3", "2/3", 0.1551]], "relaxed_in": "r²SCAN", "starting_structure": "a calculated one, made by putting other elements into a structure from the Materials Project or the Crystallography Open Database and relaxing it with the learned potential PET-OMat"}, "ground_state": {"method": "r²SCAN", "program": "dft", "energy_above_hull_meV_per_atom": 48, "magnetic_order": "antiferromagnetic", "kind_of_order_is_decided_in_this_method": false}, "notes_on_the_results": {"notes": ["The DFT code found the electrons' ground state again for the spectrum, with its own PAW datasets, at the structure that an earlier build had relaxed. The spectrum's ε₁ includes, at each photon energy, the part from the empty bands above those that are summed, and from the atoms' cores where their datasets allow that.", "The free electrons' plasma energy is 5.98 eV (6.3 across c and 5.4 along c). The plasmon is given for light polarised across c, where the crystal conducts best. That polarisation's ε₁ first rises through zero at 3.32 eV, but with an ε₂ of 7.4 that is too damped to count as a plasmon. The lowest zero that is sharp, or has little loss, is the plasmon at 23.34 eV.", "Up to 8 eV, the mean ε₂ of the transitions between bands has a local peak of 9.7 at 5.3 eV. For light polarised across c, the ε₂ of the transitions between bands is already over 1 at 0.3 eV, the lowest energy that is looked at, so no onset is given. A clear window, in which it stays under 1 just above the plasmon, is looked for only where the plasmon lies under 5 eV.", "At 633 nm, depending on the polarisation, it reflects 71% across c and 75% along c, a contrast of 4 points.", "The absorption of a small sphere of it in water has no strong, clear peak between 0.5 and 5 eV. The sphere's plasmon needs ε₁ near −3.5 and a small ε₂.", "From 5.40 eV to 7.25 eV, ε₁ is negative for one polarisation and positive for another, and that is the widest of several such stretches. But to count as hyperbolic it has to be larger in size than ε₂ in both, and no such range is 0.05 eV wide. Within that stretch it comes nearest at 6.60 eV, where ε is 2.3 + 9.3i across c and −1.4 + 7.8i along c.", "The remaining notes are on the crystal's structure and ground state.", "Another structure of this formula, one from Alexandria in space group P6/mmm too but with its atoms arranged differently, lies 5 meV per atom below the crystal.", "The magnetic order is undecided, since the lowest states are too close to rank with confidence. Only some starts reach its moments, and DFT often gives such a metal moments that the real one lacks, so this one's may not be real."]}, "run_times": {"this_property": ["r²SCAN single point with independent-particle optics (18 atoms, 900 k-points, 89 empty bands, k·p interpolation between the k-points, spin-polarised): 2.5 min on 16 vCPUs (Intel Xeon)."]}}